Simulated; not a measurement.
{"formula": "Mg2Pb", "space_group": "Fm-3m", "property": "relaxed structure and ground state", "method": {"name": "r²SCAN", "program": "VASP 6.6.1", "in_general": "The crystal is relaxed with density functional theory in VASP, a plane-wave PAW code, using r²SCAN, a meta-GGA functional, with spin. DFT starts from a learned potential's guess (PET-MAD or PET-OMat) where that lies near the starting structure, and from the starting structure too where the guess goes far. A few collinear magnetic orders are tried wherever a moment survives, and the relaxation keeps the starting symmetry unless such an order lowers it. All this is at 0 K, for perfectly ordered crystals, without zero-point energy, spin–orbit coupling, a Hubbard U or long-range dispersion forces. VASP gives the energies, forces and stresses, and our own optimiser moves the atoms and the cell, with the stress corrected for the finite cutoff.", "caveats": ["Spin–orbit coupling, which is left out, may narrow or close this gap. In our tests on 186 insulators with lead, pooled over methods from PBE and r²SCAN to hybrids and G₀W₀, it took 0.3 eV off the gap in the median, and up to 1.4."]}, "structure": {"cell": {"a": 6.813}, "sites": [["Mg", "8c", 0.25, 0.25, 0.25], ["Pb", "4a", 0, 0, 0]], "relaxed_in": "r²SCAN", "starting_structure": "a measured one from the Crystallography Open Database", "before_relaxation": {"space_group": "Fm-3m", "cell": {"a": 6.815}, "sites": [["Mg", "8c", 0.25, 0.25, 0.25], ["Pb", "4a", 0, 0, 0]]}}, "values": {"volume_Å3_per_atom": 26.35, "density_g_per_cm3": 5.37, "formation_energy_eV_per_atom": -0.166, "cohesive_energy_eV_per_atom": 2.24, "band_gap_eV": 0.26, "least_direct_gap_eV": 0.68, "magnetic_order": "none"}, "measured": ["Measured at an unlisted temperature: a = 6.815 Å (Fässler and Kronseder, Zeitschrift für Kristallographie - New Crystal Structures 214, 438, 1999; COD 8101623). The relaxed volume is 0.1% smaller."], "notes_on_the_results": {"notes": ["Relaxed Mg₂Pb: space group Fm-3m, 3 atoms in the primitive cell, 26.35 Å³ per atom, 5.37 g/cm³", "Neighbours: Mg has 4 Pb at 2.95 Å and 6 Mg at 3.41 Å. Pb has 8 Mg at 2.95 Å [cube].", "Formation energy: −0.166 eV per atom, from hcp Mg (space group P6_3/mmc) and fcc Pb (space group Fm-3m).", "Cohesive energy: 2.24 eV per atom, from free atoms. The elements' own are Mg 1.71, Pb 2.81. These all leave out spin–orbit coupling, which usually lowers a free atom's energy more than a bound one's, and so would probably lower the crystal's cohesive energy by up to about 0.48 eV per atom.", "Magnetism: no moments survive from a start with parallel spins.", "Band gap (r²SCAN): 0.26 eV, indirect, from Γ to X. The least direct gap is 0.68 eV, at Γ. Spin–orbit coupling, which is left out, may narrow or close this gap. In our tests on 186 insulators with lead, pooled over methods from PBE and r²SCAN to hybrids and G₀W₀, it took 0.3 eV off the gap in the median, and up to 1.4."]}, "run_times": {"this_calculation": ["VASP, r²SCAN single point, 2 runs (3 atoms): 19 s (6×6×6 k-mesh) and 23 s (4×4×4 k-mesh, spin-polarised, light settings) on 4 vCPUs.", "The learned potential PET-OMat, finite-difference Hessian to precondition DFT's relaxation (3 atoms): 8 s on 4 vCPUs (AMD EPYC).", "VASP, r²SCAN relaxation (3 atoms, 5×5×5 k-mesh, 3 steps): 45 s on 4 vCPUs (AMD EPYC).", "VASP, r²SCAN single point with band energies (3 atoms, 6×6×6 k-mesh, bands at 140 k-points): 76 s on 4 vCPUs (AMD EPYC).", "Together these used 11 vCPU-minutes."]}}